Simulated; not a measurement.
{"formula": "CsTlNpF6", "space_group": "P312", "property": "relaxed structure and formation energy", "method": {"name": "r²SCAN", "program": "dft", "known_error": "On compounds of Pa to Cm in our tests, with or without rVV10, it missed over 50 measured formation enthalpies by 0.07 to 0.08 eV per atom and 147 volumes by 2.2% on average."}, "notes": ["A learned potential took the relaxation's first steps, and DFT finished it. No distortion of lower symmetry was looked for, except any that an order of spins or orbitals brings, so the crystal may be unstable against one.", "In our tests the cohesive energies of Th to Cm missed by up to 1 eV per atom.", "Without spin–orbit coupling, which lowers free atoms of Tl, Pb, Bi and Po, the cohesive energy is too high.", "The formation energy is relative to bcc Cs, hcp Tl, α-Np and F₂ molecules.", "A partly filled 5f shell has several states in r²SCAN, and a calculation can end in one that is up to 0.1 eV per atom above the lowest, with another gap and another ranking of the magnetic orders.", "The moments on neptunium are the spins alone, without the orbital moment, which opposes the spin and is usually as large or larger. The real moments on neptunium, and their order, may be quite different, or they may vanish.", "Neptunium has no stable isotope, so this crystal is radioactive.", "r²SCAN can choose the wrong magnetic order, or give one to a crystal that really has none."], "caution": "Some of these results are doubtful; see the notes after them.", "structure": {"cell": {"a": 6.841, "c": 5.589}, "sites": [["Cs", "1a", 0, 0, 0], ["Tl", "1d", "1/3", "2/3", 0.5], ["Np", "1f", "2/3", "1/3", 0.5], ["F", "6l", 0.4032, 0.0636, 0.7116]], "relaxed_in": "r²SCAN", "before_relaxation": {"source": "a calculated one from the Alexandria database", "space_group": "P312", "cell": {"a": 6.917, "c": 5.538}, "sites": [["Cs", "1a", 0, 0, 0], ["Tl", "1d", "1/3", "2/3", 0.5], ["Np", "1f", "2/3", "1/3", 0.5], ["F", "6l", 0.4047, 0.0662, 0.713]]}}, "values": {"formation_energy_eV_per_atom": -3.315, "cohesive_energy_eV_per_atom": 4.69, "band_gap_eV": 2.0, "gap_is_direct": true, "least_direct_gap_eV": 2.0, "density_g_per_cm3": 5.05, "volume_Å3_per_atom": 25.17, "magnetic_order": "ferromagnetic", "kind_of_order_is_decided_in_this_method": false, "net_moment_μB_per_formula_unit": 3.0, "dimensions_of_bonding": 3, "is_polar": false, "nearest_neighbours_Å": {"Np–F": 2.17, "Tl–F": 2.78, "Cs–F": 3.03}, "neighbours": {"Cs": "6 F at 3.03 Å [CsF₆ octahedron, angles 76 to 97°]", "Tl": "6 F at 2.78 Å", "Np": "6 F at 2.17 Å [NpF₆ octahedron, angles 85 to 93°]", "F": "1 Np at 2.17 Å, 1 Tl at 2.78 Å and 1 Cs at 3.03 Å"}, "shortest_distances_of_other_pairs_Å": {"Tl–Np": 3.95}}, "notes_on_the_results": {"notes": ["The lowest orders that were compared lie within 1 meV per magnetic atom of each other, so in this method the crystal would order only below about 10 K, if at all, unless other pairs of spins couple more strongly.", "Through its 6 F, Tl shares edges with 3 Np. Through its 6 F, Np shares edges with 3 Tl. That count leaves out Cs.", "No energy above the hull was calculated in this method.", "The magnetic order is undecided, since the lowest states are too close to rank with confidence.", "The band gap is direct, at A. Both edges of the gap belong to the majority spin. r²SCAN puts the filled 5f levels of neptunium too high and the empty ones too low, so the real gap may be much wider than r²SCAN's, as it was by 1.5 to 2 eV in our tests of three dioxides. The calculation leaves out spin–orbit coupling, which may narrow its gap. In our tests on 202 insulators with thallium, it took 0.15 eV off the gap in the median, and up to 1.0.", "The f electrons can settle in several states here, and a plain start needn't reach the lowest. So after a first relaxation and search of the magnetic orders, the DFT code searched for it, on coarse settings and with no symmetry imposed. The r²SCAN structure and order were then found again, starting from that search's orbitals. A lower state may still exist, as in a larger cell. Each search of the orbitals was also tried with a negligible U, of 10⁻⁶ eV, which can change where it ends. The crystal isn't compared with competing phases, since their orbitals weren't searched in that way. The ground state wasn't run with spin–orbit coupling, since such a run can't be started from chosen orbitals here."]}, "run_times": {"relaxation_and_ground_state": ["The learned potential PET-OMat, first guess at the structure, which DFT may not use (9 atoms): 15 s on 4 vCPUs (AMD EPYC).", "r²SCAN single point, 21 runs: from 23 s (9 atoms, 150 k-points, light settings) to 4.7 min (18 atoms, 60 k-points, spin-polarised) on 4 vCPUs (Intel Xeon), summing to 26 min.", "r²SCAN single point, 9 runs: from 15 s (18 atoms, 75 k-points, spin-polarised, light settings) to 2.2 min (18 atoms, 48 k-points, spin-polarised, light settings) on 16 vCPUs, summing to 6.6 min.", "r²SCAN single point (9 atoms, 90 k-points, spin-polarised): 57 s on 8 vCPUs (Intel Xeon).", "r²SCAN relaxation, 6 runs (spin-polarised): from 32 s (9 atoms, 576 k-points, 2 steps) to 5.3 min (18 atoms, 96 k-points, 2 steps) on 16 vCPUs, summing to 17 min.", "r²SCAN relaxation, 3 runs (9 atoms, spin-polarised): from 4.5 min (160 k-points, 2 steps) to 10 min (48 k-points, 12 steps) on 4 vCPUs (Intel Xeon), summing to 24 min.", "r²SCAN search for the lowest filling of the orbitals, 2 runs (9 atoms, 12 k-points, spin-polarised, light settings): 16 to 54 s each on 8 vCPUs (Intel Xeon).", "r²SCAN search for the lowest filling of the orbitals, 4 runs (12 k-points, spin-polarised, light settings): from 56 s to 2.9 min (both of those: 9 atoms) on 4 vCPUs (Intel Xeon), summing to 8.4 min.", "r²SCAN single point with band energies, 2 runs (9 atoms, 192 k-points, spin-polarised): 2.2 min (bands at 15 k-points) and 3.7 min (bands at 94 k-points) on 4 vCPUs (Intel Xeon).", "Together these used 11 vCPU-hours."]}}